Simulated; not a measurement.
{"formula": "Sc4PS3", "space_group": "Pm-3m", "property": "Bader charges", "method": {"name": "r²SCAN, with Bader's analysis of the density", "program": "our DFT code", "known_error": "In our tests on over 100 crystals, our DFT code's and VASP's mean charges of an element differed by 0.01 e in the median, and by about 0.3 e at most, in perchlorates, where our DFT code's match a calculation with all the electrons."}, "notes": ["A Bader charge is not an oxidation state: in a salt it's usually smaller, and in an alloy it also counts how the atoms share the space.", "Our own script averages the atoms' charges, and gives any maximum of the density on a bond between two like atoms of a non-metal or metalloid to those atoms.", "Electrons between the atoms, as in an electride, count as an atom's unless the density has a maximum there."], "values": {"mean_charges_e": {"Sc": 1.66, "P": -1.89, "S": -1.58}, "mean_basin_volumes_Å3": {"Sc": 10.6, "P": 26.9, "S": 24.6}}, "structure": {"cell": {"a": 5.234}, "sites": [["Sc", "1a", 0, 0, 0], ["Sc", "3c", 0, 0.5, 0.5], ["P", "1b", 0.5, 0.5, 0.5], ["S", "3d", 0.5, 0, 0]], "relaxed_in": "r²SCAN", "starting_structure": "a calculated one from the Alexandria database"}, "ground_state": {"method": "r²SCAN", "program": "our DFT code", "energy_above_hull_meV_per_atom": 5, "magnetic_order": "none"}, "run_times": {"this_property": ["Our DFT code, r²SCAN single point with Bader charges (8 atoms, 686 k-points): 11 s on 4 vCPUs (AMD EPYC)."]}}